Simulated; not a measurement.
{"formula": "KAgBr3", "space_group": "R-3c", "property": "relaxed structure and formation energy", "method": {"name": "r²SCAN+rVV10", "program": "dft"}, "notes": ["The hull is built from a list of measured and predicted phases of these elements, in the same method. Most of those were relaxed by a learned potential and then loosely by DFT, which in a few left the potential's cell as it was.", "In our tests the cohesive energies of 22 transition metals missed by 0.4 eV per atom on average, and a compound carries its elements' errors in proportion.", "The states at the Fermi level are averaged over about 0.1 eV.", "The formation energy is relative to bcc K, fcc Ag and solid Br₂."], "caution": "Some of these results are doubtful; see the notes after them.", "values": {"formation_energy_eV_per_atom": -1.003, "energy_above_hull_meV_per_atom": 9, "cohesive_energy_eV_per_atom": 2.71, "band_gap_eV": 0.0, "states_at_fermi_level_per_eV_per_atom": 0.26, "unenhanced_sommerfeld_coefficient_mJ_per_K2_per_mol_of_atoms": 0.62, "density_g_per_cm3": 4.38, "volume_Å3_per_atom": 29.32, "magnetic_order": "none", "dimensions_of_bonding": 3, "is_polar": false, "nearest_neighbours_Å": {"Ag–Br": 2.67, "K–Br": 3.35}, "neighbours": {"K": "9 Br (3 at 3.35 and 6 at 3.72 Å) [3 more Br at 4.19 Å]", "Ag": "6 Br at 2.67 Å [AgBr₆ octahedron]", "Br": "2 Ag at 2.67 Å (162° apart) and 3 K (1 at 3.35 and 2 at 3.72 Å)"}, "lowest_mixture_of_other_formulas": [{"formula": "KAg5Br7", "space_group": "Cmcm", "share_of_atoms": 0.52, "formation_energy_eV_per_atom": -0.658, "structure_is_from": "Alexandria"}, {"formula": "KBr3", "space_group": "Pnma", "share_of_atoms": 0.32, "formation_energy_eV_per_atom": -1.036, "structure_is_by_analogy": true}, {"formula": "KBr", "space_group": "Fm-3m", "share_of_atoms": 0.16, "formation_energy_eV_per_atom": -1.979, "structure_is_from": "the Materials Project"}], "energy_above_that_mixture_meV_per_atom": -13}, "structure": {"cell": {"a": 7.532, "c": 17.904}, "sites": [["K", "6a", 0, 0, 0.25], ["Ag", "6b", 0, 0, 0], ["Br", "18e", 0.4443, 0, 0.25]], "relaxed_in": "r²SCAN+rVV10", "before_relaxation": {"source": "a calculated one from the Materials Project", "space_group": "R3c", "cell": {"a": 7.611, "c": 17.966}, "sites": [["K", "6a", 0, 0, 0], ["Ag", "6a", 0, 0, 0.2471], ["Br", "18b", 0.001, 0.4443, 0.4977]]}}, "notes_on_the_results": {"notes": ["A learned potential took the relaxation's first steps, and DFT finished it. Its relaxation looked for no distortion of lower symmetry, except any that an order of spins or orbitals brings. A separate calculation of its harmonic phonons, in the same method, gave an imaginary mode. That may mean that the crystal would distort at 0 K, but in a metal or a magnet it can also be only an error of that calculation. These values are for the structure as given.", "The crystal's relaxation began in space group R3c with 10 atoms in the primitive cell, and ended within 0.03 Å of the higher symmetry of space group R-3c.", "Through its 6 Br, Ag shares corners with 6 Ag (Ag–Br–Ag 162°). That count leaves out K.", "The crystal lies 9 meV per atom above another structure of this formula, one from Alexandria in space group Pnma. That structure has a formation energy of −1.013 eV per atom and 29.1 Å³ per atom, and is listed with 20 atoms in its primitive cell. On its own mesh of k-points, that structure's gap is zero in r²SCAN+rVV10.", "No lower state came from starting with parallel or opposed spins. The first, coarse run had moments, which died in the relaxation.", "Its electrons could fill whole bands, but these overlap the next by at least 1.29 eV.", "By the formula's charges, there are holes on its Ag or its anions, which r²SCAN+rVV10 may spread too far. So the real crystal may have moments or a gap, as most other salts with such holes do in our calculations."], "on_the_method": {"known_error": "On compounds with a large volume per atom in our tests, it missed measured formation enthalpies by 0.06 eV per atom and volumes by 1.7% on average. Its competing phases and elements may have used any of our builds. Put on one zero, their energies agreed within 0.13 meV per atom in nine of ten, but about one magnetic run in fifty ended in another state."}}, "run_times": {"relaxation_and_ground_state": ["r²SCAN+rVV10 single point, 5 runs (10 atoms): from 8 s (4×4×4 k-mesh, light settings) to 16 s (4×4×4 k-mesh, spin-polarised, light settings) on 4 vCPUs (AMD EPYC), summing to 58 s.", "r²SCAN+rVV10 single point, 2 runs (20 atoms, 32 k-points, spin-polarised, light settings): 8 to 10 s each on 16 vCPUs (AMD EPYC).", "r²SCAN+rVV10 relaxation, 3 runs (10 atoms): from 15 s (5×5×5 k-mesh, spin-polarised, 6 steps) to 20 s (7×7×7 k-mesh, 5 steps) on 16 vCPUs (AMD EPYC), summing to 51 s.", "r²SCAN+rVV10 single point with band energies (10 atoms, 196 k-points, bands at 101 k-points): 12 s on 16 vCPUs (AMD EPYC).", "Together these used 25 vCPU-minutes."]}}